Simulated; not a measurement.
{"material": "amorphous Ge₁₇As₁₃Se₄₃Te₂₇", "family": "infrared chalcogenide glasses", "design": {"base": "Se", "second": "As", "second_percent": 13, "third": "Ge", "third_percent": 17, "fourth": "Te", "fourth_percent": 27}, "nominal_atomic_percent": {"As": 13.0, "Ge": 17.0, "Se": 43.0, "Te": 27.0}, "method": "One cell of this glass, which learned potentials quenched from the melt and DFT then relaxed. One cell's values scatter about the glass's. The melts were cooled under a load, which was chosen to bring six trial glasses near their measured densities. So fast a quench leaves more disorder than a real glass has, and the composition may really crystallise or unmix. VASP then calculated the cells in r²SCAN+rVV10 at one k-point, without spin. A cell counts as relaxed if no force is over 0.15 eV/Å. A learned potential proposes how the ions follow a strain or a field, and directions in which it slides are pinned. That can leave one cell's modulus a fifth too high. The moduli are Voigt's averages, an upper bound. Neighbours are counted within 0.4 Å of the sum of their covalent radii but not across four-membered rings, and their means are over the atoms. The mean bond length averages each kind of bond's median. The formation energy is from the elements' crystals and molecules, whose runs had their own cutoff and k-meshes, with no correction. The electrons' responses are plain r²SCAN's. The spectrum is of independent electrons on a finer mesh, with the empty bands raised by HSE06's shift. Tauc's line is fitted where α is 100,000 to 400,000 per cm. The index is at 1550 nm, from that spectrum alone. The index leaves out the defects' absorption, below the Tauc gap or under 0.25 eV in r²SCAN. A nearly gapless cell's index can be a fifth from the others'.", "check_against_measurements": {"summary": "Against measurements on chalcogenide films and glasses, this method's mean error, and its root-mean-square error in a change, were: density 3% low and 4% (32 cases, and 1 with no value); Young's modulus 14% low and 20% (32 cases); index 7% high and 11% (18 cases); dielectric constant κ 4% high and 24% (8 cases, and 2 with no value); Tauc gap 22% low and 29% (27 cases). Over amorphous materials of all sorts, they were 1% high and 2% for 50 bond lengths, and 1% high and 13% for 53 coordination numbers. Between like materials the Tauc gap did no better than predicting no change. There were too few cases to judge dielectric constant κ. No formation energy or thermal conductivity was compared.", "properties": {"density": {"bar": "met", "least_change_taken_as_resolved": "10%"}, "Young's modulus": {"bar": "missed, with an error in a change of 20%, against a bar of 13% and 44% for predicting no change", "least_change_taken_as_resolved": "22%"}, "refractive index": {"bar": "missed, with an error in a change of 11%, against a bar of 3.5% and 22% for predicting no change", "least_change_taken_as_resolved": "13%"}, "mean bond length": {"bar": "missed, with an error in a change of 2.7% among films, against a bar of 2% and 22% for predicting no change", "least_change_taken_as_resolved": "4%"}, "mean coordination number": {"bar": "missed, with an error in a change of 13% (15% among films), against a bar of 10% and 69% for predicting no change", "least_change_taken_as_resolved": "17%"}}, "failed": {"Tauc gap, between like materials": "an error in a change of 29%, against a bar of 9% and 24% for predicting no change"}}, "atoms_in_the_cell": {"As": 14, "Ge": 17, "Se": 44, "Te": 28}, "density_g_per_cm3": 4.792, "youngs_modulus_gpa": 16.05, "mean_coordination": 2.505, "mean_bond_length_angstrom": 2.5, "formation_energy_ev_per_atom": -0.049, "static_dielectric_constant": 14.392, "refractive_index": 3.152, "tauc_gap_ev": 1.033, "bulk_modulus_gpa": 13.722, "shear_modulus_gpa": 6.149, "electronic_dielectric_constant": 9.271, "hse06_gap_between_levels_at_gamma_ev": 1.118, "failures": [], "structure_from_the_learned_potential": {"cubic_cell_side_angstrom": 14.772, "positions_angstrom": {"As": [[0.882, 10.464, 5.403], [12.244, 4.229, 11.646], [14.383, 2.322, 0.987], [7.439, 8.99, 8.463], [4.757, 4.632, 5.402], [4.912, 9.435, 0.756], [7.749, 14.344, 1.681], [10.33, 1.679, 9.708], [4.056, 5.83, 9.093], [11.028, 13.121, 1.9], [14.083, 1.679, 7.263], [12.289, 3.61, 0.537], [0.937, 9.528, 1.812], [4.057, 6.453, 12.765]], "Ge": [[2.071, 0.615, 11.974], [12.02, 0.222, 5.074], [2.675, 9.516, 9.397], [12.177, 5.899, 3.408], [6.916, 3.498, 5.877], [1.272, 0.539, 3.355], [8.105, 6.836, 6.178], [12.324, 0.576, 8.614], [2.874, 1.925, 0.499], [13.771, 7.752, 6.02], [2.631, 12.817, 10.364], [10.899, 6.821, 0.262], [13.242, 0.293, 12.058], [12.693, 9.886, 13.673], [6.326, 2.796, 2.388], [5.789, 6.309, 1.058], [1.476, 8.887, 13.181]], "Se": [[2.145, 7.455, 8.427], [12.431, 2.458, 5.712], [14.125, 8.704, 12.151], [0.132, 1.976, 12.229], [13.885, 8.489, 8.27], [12.98, 13.826, 13.973], [11.358, 3.747, 2.748], [9.283, 7.432, 8.126], [9.504, 13.806, 0.147], [10.564, 8.784, 13.777], [7.203, 5.015, 2.473], [1.751, 11.287, 3.307], [2.024, 6.908, 14.268], [1.772, 10.732, 14.694], [9.253, 14.334, 10.074], [10.538, 7.374, 2.522], [7.17, 1.609, 0.512], [1.1, 11.322, 9.216], [13.317, 13.772, 10.066], [7.5, 2.722, 8.024], [10.441, 0.272, 3.322], [1.874, 14.615, 1.142], [7.173, 8.824, 10.854], [11.278, 13.874, 7.016], [11.915, 6.289, 5.747], [2.58, 0.338, 9.664], [3.988, 1.399, 13.228], [0.153, 12.667, 6.268], [1.68, 13.117, 12.52], [4.848, 4.769, 14.29], [8.891, 4.776, 5.363], [3.932, 2.905, 2.459], [7.132, 1.687, 4.338], [1.35, 3.71, 0.084], [5.598, 11.054, 2.446], [13.449, 9.765, 4.735], [3.294, 9.417, 11.704], [11.278, 1.859, 11.947], [9.39, 11.417, 2.396], [4.587, 10.443, 8.284], [4.403, 7.708, 2.42], [0.23, 2.66, 3.29], [9.319, 5.234, 14.166], [13.081, 5.837, 14.722]], "Te": [[7.656, 8.915, 4.654], [14.61, 3.966, 8.378], [14.067, 13.528, 4.004], [11.653, 11.814, 12.308], [8.638, 11.377, 8.512], [1.159, 6.651, 5.131], [3.429, 0.571, 4.799], [10.822, 9.664, 10.498], [7.499, 12.558, 6.217], [3.251, 3.645, 7.32], [6.443, 6.382, 10.745], [10.042, 5.607, 11.751], [7.41, 0.181, 11.848], [2.832, 4.692, 11.18], [7.453, 2.907, 11.656], [13.139, 10.083, 1.437], [14.658, 6.262, 2.654], [12.051, 10.334, 8.147], [5.754, 14.322, 7.377], [7.089, 8.202, 14.673], [5.455, 3.117, 9.637], [9.946, 10.476, 4.741], [5.482, 13.056, 0.803], [5.484, 6.911, 6.484], [6.096, 11.789, 13.249], [3.35, 13.202, 6.612], [12.037, 4.655, 9.09], [5.178, 12.03, 10.274]]}}, "structure_relaxed_by_dft": {"cubic_cell_side_angstrom": 14.788, "positions_angstrom": {"As": [[0.89, 10.668, 5.382], [12.265, 4.325, 11.58], [14.473, 2.379, 0.94], [7.455, 9.029, 8.571], [4.835, 4.62, 5.419], [4.803, 9.321, 0.976], [7.719, 14.295, 1.726], [10.333, 1.723, 9.77], [3.942, 5.899, 9.021], [10.946, 13.103, 1.893], [14.073, 1.766, 7.221], [12.325, 3.634, 0.504], [0.826, 9.681, 1.829], [4.275, 6.446, 12.761]], "Ge": [[2.1, 0.651, 12.015], [11.98, 0.36, 4.982], [2.617, 9.466, 9.514], [12.173, 5.965, 3.352], [6.961, 3.405, 5.888], [1.264, 0.608, 3.403], [8.194, 6.793, 6.268], [12.308, 0.689, 8.572], [2.935, 1.984, 0.518], [13.808, 7.828, 5.948], [2.546, 12.801, 10.414], [10.899, 6.863, 0.172], [13.332, 0.336, 12.019], [12.757, 9.901, 13.595], [6.37, 2.751, 2.366], [5.93, 6.219, 1.102], [1.557, 8.834, 13.311]], "Se": [[2.04, 7.465, 8.422], [12.496, 2.584, 5.598], [14.214, 8.486, 12.306], [0.173, 2.047, 12.244], [13.881, 8.555, 8.198], [12.961, 13.881, 13.905], [11.344, 3.8, 2.677], [9.289, 7.441, 8.257], [9.411, 13.716, 0.129], [10.599, 8.842, 13.704], [7.391, 4.902, 2.444], [1.719, 11.456, 3.254], [2.31, 7.025, 14.533], [1.699, 10.795, 14.673], [9.508, 14.296, 10.165], [10.527, 7.408, 2.438], [7.012, 1.457, 0.477], [1.016, 11.234, 9.372], [13.436, 13.931, 9.967], [7.311, 2.21, 7.909], [10.397, 0.334, 3.242], [1.901, 14.718, 1.163], [7.264, 8.863, 10.968], [11.172, 14.095, 6.944], [11.861, 6.468, 5.666], [2.627, 0.314, 9.7], [4.033, 1.378, 13.266], [0.018, 12.837, 6.147], [1.58, 13.191, 12.546], [5.06, 4.702, 14.279], [8.997, 4.664, 5.643], [3.991, 2.974, 2.469], [7.207, 1.636, 4.288], [1.428, 3.784, 0.064], [5.622, 10.901, 2.664], [13.548, 9.805, 4.622], [3.355, 9.232, 11.762], [11.369, 1.961, 11.96], [9.292, 11.459, 2.492], [4.53, 10.402, 8.405], [4.595, 7.511, 2.615], [0.304, 2.767, 3.242], [9.329, 5.245, 14.121], [13.093, 5.865, 14.694]], "Te": [[7.777, 8.838, 4.697], [14.576, 4.048, 8.364], [13.948, 13.639, 3.881], [11.765, 11.791, 12.134], [8.629, 11.437, 8.562], [1.091, 6.588, 5.079], [3.353, 0.433, 5.02], [10.883, 9.627, 10.426], [7.531, 12.614, 6.228], [3.298, 3.697, 7.355], [6.424, 6.445, 10.739], [10.009, 5.633, 11.699], [7.495, 0.008, 11.81], [2.938, 4.727, 11.208], [7.459, 2.73, 11.693], [13.072, 10.243, 1.352], [14.632, 6.393, 2.57], [11.996, 10.338, 8.016], [5.6, 14.247, 7.291], [6.986, 8.244, 14.689], [5.535, 3.093, 9.67], [10.027, 10.492, 4.794], [5.415, 12.944, 1.089], [5.552, 6.916, 6.468], [5.724, 11.818, 13.397], [3.233, 12.922, 6.646], [11.989, 4.696, 9.013], [5.097, 12.031, 10.343]]}}, "run_times": ["melt and quench on a learned NEP in LAMMPS, and an anneal on PET-MAD-S 1.6, 6 runs (97 to 103 atoms): 610 to 1,033 s each on 4 vCPUs (AMD EPYC, Intel Xeon).", "r²SCAN+rVV10 relaxation in VASP, 6 runs (97 to 103 atoms): 513 to 2,252 s each on 16 vCPUs (AMD EPYC, Intel Xeon).", "r²SCAN response to a field in VASP, 4 runs (97 to 103 atoms): 2,709 to 4,899 s each on 16 vCPUs (AMD EPYC).", "r²SCAN+rVV10 force constants in VASP, 4 runs (97 to 103 atoms): 428 to 948 s each on 16 vCPUs (AMD EPYC).", "r²SCAN+rVV10 elastic constants in VASP, 6 runs (97 to 103 atoms): 828 to 1,832 s each on 16 vCPUs (AMD EPYC, Intel Xeon).", "HSE06 levels in VASP, 4 runs (97 to 103 atoms): 203 to 386 s each on 16 vCPUs (AMD EPYC).", "r²SCAN optical spectrum in VASP, 4 runs (97 to 103 atoms): 454 to 1,343 s each on 16 vCPUs (AMD EPYC)."]}